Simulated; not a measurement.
{"material": "amorphous SiO₂/largely crystalline HfO₂ with an oxide layer of 50% Ga and 50% Gd", "family": "dipole layers between amorphous silica and largely crystalline hafnia", "design": {"dopant": "Ga", "codopant": "Gd", "share": 50}, "added_cations_1e14_per_cm2": {"Ga": 3.63, "Gd": 3.63}, "method": "Learned potentials made this structure. NEP89 quenched the two films, and PET-MAD relaxed them, and then, with every mass set to 25 u, melted the middle of the stack at 5000 K, held it at 3200 K for 4.5 ps, cooled it to 1400 K in 9 ps and then to 100 K, and relaxed it. r²SCAN in VASP at 420 eV (PAW, Γ point, dipole correction) then relaxed it for up to 12 steps, towards 0.12 eV/Å. Atoms tagged 0 stayed where the potentials put them, and those tagged 2 moved as one body. A threshold shift is the vacuum step of a blank, which is the same stack with a layer of HfO₂, less this stack's. The learned potential is poor for open 4f shells, so it melted Y in place of Gd, and only the DFT relaxation tells the two apart. There Gd is trivalent, with its 4f electrons held in the core, so their levels are left out of the gap. Our DFT code has no PAW file of Eu, Gd or Yb with 4f in the core, so VASP calculated these cells. The undoped ones are our DFT code's.", "check_against_measurements": "This method missed its check: for six elements, differences between mean shifts were 0.32 V off, where 0.25 was allowed and predicting no change gives 0.44. That supports a large change's direction, and not its size. The other quantities are unchecked. No measured shift was compared for Ga. Measured with Gd alone, in other stacks: about −0.35 V from a cap of unknown dose, though +0.11 V without the gate's silicon overlayer (Caraveo-Frescas et al., Applied Physics Letters, 2012).", "limits": "There is no silicon channel, gate metal or fixed charge, and the layer was put at the interface by hand. The potentials have no explicit long-range electrostatics. PET-MAD's energies favour large dipoles more than r²SCAN's do, so it probably exaggerates differences between layers. The slab's free faces can set its gap. The melt's height is fixed by an assumed volume for each oxide, which the added thickness mostly repeats.", "note": "This is one small glass. Its step scatters from glass to glass by 0.6 to 1.2 V, depending on the layer, so only the mean of many is a prediction. A state's shares are of its weight inside VASP's PAW spheres, and another division would give other shares.", "zero_of_the_shifts": "The blank only adds HfO₂ to HfO₂, which should shift nothing, yet its vacuum step lies 0.26 ± 0.05 V from that of the stack with no layer, for an unknown cause. So the zero of these shifts is unsure by about that much, and those from the blank were mostly more negative than the measured ones. This layer's mean shift is negative from the blank and positive from the stack with no layer, so the calculation doesn't show which way it moves a threshold.", "threshold_shift_of_all_cells_V": {"mean": -0.247, "standard_error": 0.072, "cells": 127, "mean_from_the_stack_with_no_layer": 0.017}, "r2SCAN": {"vacuum_step_hafnia_less_silica_eV": -2.023, "slab_gap_eV": 3.679, "highest_filled_state_shares": {"O": 0.94, "Si": 0.0, "Hf": 0.02, "Ga": 0.01, "Gd": 0.02}, "lowest_empty_state_shares": {"O": 0.15, "Si": 0.0, "Hf": 0.85, "Ga": 0.0, "Gd": 0.0}, "threshold_shift_V": 0.728, "largest_force_left_eV_per_angstrom": 0.16, "dopants": {"Ga": {"effective_coordination_number": 4.16, "oxygen_bond_angstrom": 1.89, "share_of_its_oxygens_on_Si": 0.46, "share_of_its_oxygens_on_Hf": 0.54}, "Gd": {"effective_coordination_number": 4.32, "oxygen_bond_angstrom": 2.251, "share_of_its_oxygens_on_Si": 0.79, "share_of_its_oxygens_on_Hf": 0.21}}, "Si_O_Si_bridges": 39, "oxygens_on_one_Si": 18, "O_O_bonds": 0}, "structure_from_the_learned_potentials": {"cell_angstrom": [10.5, 10.5, 29.0], "elements": "O O Si O O O O Si O O O Si O O O Si O Si Si O O O O O O O Si O Si Si O O O Si O O Si O Si O Si O O O O Si O O Si O Si O O O O Si O O Si O O Si Si O O Si Si O Si Si O O O O Hf O O O O O O O O O Hf Hf O Hf Hf O O Hf O Hf O O O Hf O Hf Hf O O O O O O Hf Hf O O O Hf Hf O O Hf O Hf O O Hf O O O Hf O O O O Hf Hf O Hf O O O Hf O O O O Hf Hf O Ga Gd O O Gd Ga Ga O O O Ga O O O O O O Gd Gd", "tags": "10001001100001100100101100100110101011111001100111110011100001001111001122121112221222121112211211212121222122111212121122221221111222112111212111111111111111111111", "positions_angstrom": [[6.42, 8.987, 10.141], [10.329, 9.98, 5.706], [3.38, 1.358, 6.41], [6.757, 5.049, 8.603], [0.516, 9.164, 10.293], [6.169, 8.656, 5.906], [4.841, 9.188, 8.089], [2.96, 7.532, 14.703], [6.309, 4.147, 15.542], [3.032, 5.545, 5.481], [8.821, 7.913, 5.782], [7.364, 7.682, 6.45], [7.902, 3.769, 6.634], [8.76, 7.666, 10.425], [3.322, 1.898, 10.702], [0.332, 0.782, 6.525], [10.494, 8.426, 7.815], [4.268, 2.057, 9.395], [10.331, 9.633, 8.904], [9.469, 2.91, 8.631], [9.056, 3.563, 11.084], [4.723, 3.605, 9.231], [4.227, 6.154, 9.359], [5.342, 0.834, 9.658], [10.488, 4.592, 6.926], [1.016, 7.548, 5.516], [10.245, 3.399, 9.968], [3.54, 8.05, 6.144], [9.413, 3.357, 7.07], [5.47, 6.061, 12.435], [8.53, 1.08, 12.101], [0.295, 0.471, 8.128], [6.009, 5.289, 11.086], [10.304, 8.426, 6.184], [4.065, 6.781, 12.144], [1.853, 0.997, 6.089], [10.04, 8.216, 11.278], [6.531, 7.027, 13.162], [2.065, 2.484, 11.606], [7.23, 3.21, 13.09], [8.402, 10.264, 13.085], [9.912, 2.078, 6.202], [6.963, 6.157, 6.146], [5.058, 4.787, 13.444], [0.724, 4.673, 9.414], [3.625, 4.202, 6.248], [1.872, 6.428, 7.647], [4.569, 7.132, 14.847], [7.798, 8.556, 9.447], [3.82, 9.29, 10.598], [5.404, 5.076, 9.585], [9.479, 9.058, 12.575], [3.558, 1.579, 8.017], [3.666, 2.724, 5.558], [2.24, 3.987, 12.12], [5.06, 9.713, 9.618], [2.479, 8.621, 13.594], [4.324, 0.111, 5.942], [2.386, 6.914, 6.163], [5.187, 4.408, 6.615], [7.48, 7.823, 8.049], [9.718, 3.782, 14.852], [4.714, 9.126, 6.487], [2.556, 3.998, 7.471], [0.542, 7.108, 11.822], [8.622, 2.681, 12.4], [5.947, 3.543, 14.023], [0.77, 2.325, 10.606], [6.7, 4.818, 6.992], [1.29, 4.928, 7.883], [9.782, 2.899, 13.501], [8.739, 9.861, 9.17], [6.667, 5.71, 23.454], [1.417, 8.464, 21.694], [3.157, 3.279, 17.761], [1.409, 5.737, 21.502], [1.427, 9.989, 17.796], [1.077, 2.31, 18.314], [8.328, 4.75, 17.775], [4.921, 8.466, 21.682], [4.92, 0.491, 21.497], [6.667, 0.46, 23.45], [8.822, 3.089, 16.046], [3.165, 5.712, 23.448], [10.17, 9.584, 21.991], [8.415, 1.747, 23.087], [3.212, 4.493, 19.811], [8.416, 6.996, 23.084], [1.543, 0.703, 19.368], [6.438, 1.66, 18.869], [1.501, 4.73, 17.791], [4.917, 1.749, 23.081], [4.916, 3.215, 21.692], [4.907, 0.462, 19.374], [6.757, 4.512, 19.917], [10.167, 8.149, 23.519], [3.424, 6.911, 19.112], [8.262, 0.659, 19.376], [6.665, 8.152, 23.506], [5.057, 5.578, 19.282], [4.917, 7.001, 23.076], [4.676, 10.01, 14.508], [6.665, 2.901, 23.515], [8.835, 2.327, 18.498], [1.413, 3.212, 21.691], [10.164, 5.707, 23.454], [8.423, 8.461, 21.694], [10.155, 8.789, 17.696], [10.162, 4.331, 21.984], [10.164, 2.899, 23.512], [8.624, 7.577, 18.391], [10.173, 4.865, 19.715], [8.265, 5.846, 19.419], [3.163, 4.332, 21.984], [10.125, 10.22, 19.738], [3.17, 8.151, 23.505], [2.915, 8.55, 18.057], [10.17, 0.459, 23.463], [10.218, 3.642, 17.629], [6.503, 7.031, 19.631], [3.164, 2.9, 23.511], [3.17, 9.584, 21.98], [8.422, 0.485, 21.506], [4.918, 5.736, 21.499], [0.988, 7.582, 18.659], [1.415, 1.748, 23.083], [3.171, 0.46, 23.448], [6.9, 9.729, 13.129], [2.666, 8.029, 16.225], [6.718, 9.758, 19.816], [7.045, 3.119, 17.391], [6.667, 4.332, 21.986], [8.413, 3.208, 21.691], [1.414, 6.998, 23.083], [3.598, 1.754, 16.588], [5.156, 3.911, 18.018], [8.414, 5.735, 21.502], [1.615, 5.83, 19.393], [10.143, 8.253, 15.905], [3.082, 9.781, 19.868], [1.412, 0.489, 21.502], [3.39, 1.763, 19.289], [6.673, 9.584, 21.98], [6.648, 8.299, 18.025], [3.565, 4.557, 16.104], [7.703, 10.425, 15.899], [3.469, 10.315, 12.695], [0.668, 3.619, 15.629], [8.885, 0.151, 14.582], [2.486, 4.008, 14.285], [5.048, 5.608, 15.918], [6.003, 8.49, 14.247], [2.01, 6.22, 14.408], [8.358, 10.052, 17.643], [2.098, 1.467, 12.874], [4.84, 1.084, 15.445], [4.834, 2.364, 14.074], [5.629, 6.548, 17.406], [9.48, 5.326, 14.511], [4.849, 9.437, 17.986], [6.563, 1.368, 16.186], [6.837, 8.751, 15.94], [2.791, 7.158, 10.632], [10.492, 7.136, 14.104]]}, "structure_after_r2SCAN": {"cell_angstrom": [10.5, 10.5, 29.0], "elements": "O O Si O O O O Si O O O Si O O O Si O Si Si O O O O O O O Si O Si Si O O O Si O O Si O Si O Si O O O O Si O O Si O Si O O O O Si O O Si O O Si Si O O Si Si O Si Si O O O O Hf O O O O O O O O O Hf Hf O Hf Hf O O Hf O Hf O O O Hf O Hf Hf O O O O O O Hf Hf O O O Hf Hf O O Hf O Hf O O Hf O O O Hf O O O O Hf Hf O Hf O O O Hf O O O O Hf Hf O Ga Gd O O Gd Ga Ga O O O Ga O O O O O O Gd Gd", "tags": "10001001100001100100101100100110101011111001100111110011100001001111001122121112221222121112211211212121222122111212121122221221111222112111212111111111111111111111", "positions_angstrom": [[6.442, 8.958, 10.153], [10.329, 9.98, 5.706], [3.38, 1.358, 6.41], [6.757, 5.049, 8.603], [0.562, 9.146, 10.26], [6.169, 8.656, 5.906], [4.841, 9.188, 8.089], [3.238, 7.437, 14.601], [6.683, 4.112, 15.479], [3.032, 5.545, 5.481], [8.821, 7.913, 5.782], [7.364, 7.682, 6.45], [7.902, 3.769, 6.634], [8.811, 7.641, 10.406], [3.401, 1.846, 10.688], [0.332, 0.782, 6.525], [10.494, 8.426, 7.815], [4.324, 2.038, 9.365], [10.331, 9.633, 8.904], [9.469, 2.91, 8.631], [9.173, 3.604, 11.066], [4.723, 3.605, 9.231], [4.274, 6.14, 9.364], [5.41, 0.824, 9.607], [10.488, 4.592, 6.926], [1.016, 7.548, 5.516], [10.312, 3.412, 9.929], [3.54, 8.05, 6.144], [9.413, 3.357, 7.07], [5.694, 6.116, 12.382], [8.854, 1.058, 12.007], [0.295, 0.471, 8.128], [6.111, 5.256, 11.056], [10.304, 8.426, 6.184], [4.266, 6.806, 12.163], [1.853, 0.997, 6.089], [10.128, 8.149, 11.223], [6.793, 7.118, 12.993], [2.212, 2.594, 11.554], [7.493, 3.13, 13.044], [8.736, 10.288, 13.045], [9.912, 2.078, 6.202], [6.963, 6.157, 6.146], [5.419, 4.87, 13.48], [0.743, 4.695, 9.404], [3.625, 4.202, 6.248], [1.872, 6.428, 7.647], [4.879, 7.181, 14.746], [7.821, 8.534, 9.451], [3.87, 9.304, 10.608], [5.436, 5.054, 9.585], [9.693, 9.009, 12.545], [3.558, 1.579, 8.017], [3.666, 2.724, 5.558], [2.513, 4.1, 12.006], [5.1, 9.704, 9.608], [2.601, 8.535, 13.558], [4.324, 0.111, 5.942], [2.386, 6.914, 6.163], [5.187, 4.408, 6.615], [7.48, 7.823, 8.049], [10.035, 3.688, 14.791], [4.714, 9.126, 6.487], [2.556, 3.998, 7.471], [0.641, 7.017, 11.705], [8.88, 2.65, 12.345], [6.264, 3.555, 13.974], [0.89, 2.398, 10.6], [6.7, 4.818, 6.992], [1.29, 4.928, 7.883], [10.077, 2.872, 13.405], [8.744, 9.856, 9.188], [7.113, 5.694, 23.268], [1.863, 8.448, 21.507], [3.528, 3.285, 17.615], [1.855, 5.72, 21.316], [1.865, 9.961, 17.636], [1.477, 2.295, 18.229], [8.738, 4.725, 17.631], [5.367, 8.45, 21.496], [5.366, 0.474, 21.311], [7.114, 0.444, 23.263], [9.16, 2.96, 15.981], [3.611, 5.695, 23.262], [10.616, 9.568, 21.805], [8.862, 1.731, 22.9], [3.626, 4.465, 19.65], [8.862, 6.98, 22.898], [1.989, 0.666, 19.19], [6.873, 1.596, 18.719], [1.882, 4.7, 17.647], [5.363, 1.732, 22.894], [5.362, 3.198, 21.505], [5.352, 0.398, 19.209], [7.192, 4.492, 19.741], [10.613, 8.132, 23.332], [3.845, 6.86, 18.936], [8.698, 0.62, 19.211], [7.111, 8.135, 23.319], [5.479, 5.546, 19.104], [5.363, 6.984, 22.889], [4.872, 10.028, 14.354], [7.111, 2.885, 23.329], [9.25, 2.316, 18.431], [1.859, 3.195, 21.504], [10.61, 5.69, 23.268], [8.869, 8.444, 21.507], [10.573, 8.786, 17.57], [10.608, 4.314, 21.798], [10.61, 2.883, 23.325], [9.038, 7.57, 18.241], [10.594, 4.848, 19.56], [8.691, 5.838, 19.247], [3.61, 4.316, 21.798], [10.566, 10.18, 19.57], [3.616, 8.134, 23.319], [3.326, 8.507, 17.917], [10.616, 0.442, 23.277], [10.607, 3.595, 17.531], [6.923, 6.991, 19.454], [3.611, 2.884, 23.325], [3.616, 9.567, 21.794], [8.869, 0.469, 21.32], [5.364, 5.72, 21.312], [1.406, 7.568, 18.533], [1.861, 1.731, 22.897], [3.618, 0.443, 23.261], [7.212, 9.849, 13.189], [2.986, 7.92, 16.138], [7.152, 9.716, 19.649], [7.432, 3.097, 17.296], [7.113, 4.316, 21.799], [8.86, 3.191, 21.505], [1.86, 6.982, 22.896], [3.781, 1.849, 16.298], [5.547, 3.851, 17.902], [8.86, 5.719, 21.316], [2.033, 5.812, 19.223], [10.512, 8.244, 15.795], [3.526, 9.746, 19.712], [1.859, 0.473, 21.316], [3.849, 1.68, 19.017], [7.12, 9.567, 21.794], [7.068, 8.262, 17.858], [3.939, 4.585, 16.029], [8.047, 10.44, 15.761], [3.468, 10.334, 12.672], [0.993, 3.524, 15.548], [9.295, 0.217, 14.505], [2.878, 3.783, 14.216], [5.414, 5.618, 15.75], [6.255, 8.54, 14.13], [2.349, 6.091, 14.316], [8.785, 10.051, 17.483], [2.286, 1.691, 12.925], [5.124, 1.091, 15.311], [5.09, 2.435, 13.981], [6.06, 6.516, 17.246], [9.754, 5.236, 14.524], [5.257, 9.393, 17.832], [6.84, 1.347, 16.069], [7.165, 8.762, 15.816], [2.877, 7.121, 10.683], [10.814, 7.025, 14.034]]}, "run_times": ["melt and quench of 2 cells with the learned potential PET-MAD, 64 runs (164 atoms): 2,057 to 6,006 s each on 4 vCPUs (AMD EPYC, Intel Xeon).", "r²SCAN relaxation in VASP, 128 runs (164 atoms): 803 to 10,857 s each on 16 vCPUs (AMD EPYC, Intel Xeon).", "HSE06 single point in VASP, 4 runs (164 atoms): 1,574 to 2,315 s each on 16 vCPUs (AMD EPYC, Intel Xeon)."]}